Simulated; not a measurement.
{"formula": "Sc2MgGaN", "space_group": "P4/mmm", "property": "electric field gradients and quadrupole couplings", "method": {"name": "r²SCAN", "program": "dft", "known_error": "In our tests on 74 crystals, 83 quadrupole couplings of various elements lay typically 10% from the measured ones, and within 25% four times in five, though small ones can be far off."}, "notes": ["The gradients are for atoms at rest. Vzz is the tensor's principal value of largest size. A coupling is the size of eQVzz/h, for the isotope's tabulated quadrupole moment Q (Stone, IAEA, INDC(NDS)-0833, 2021)."], "caution": "Some of these results are doubtful; see the notes after them.", "structure": {"cell": {"a": 4.384, "c": 4.198}, "sites": [["Sc", "2e", 0, 0.5, 0.5], ["Mg", "1a", 0, 0, 0], ["Ga", "1c", 0.5, 0.5, 0], ["N", "1b", 0, 0, 0.5]], "relaxed_in": "r²SCAN", "starting_structure": "a calculated one from the Alexandria database"}, "values": {"sites": {"Sc": {"Vzz_1e21_V_per_m2": -7.84, "asymmetry": 0.18, "isotope": "45Sc", "quadrupole_coupling_size_MHz": 41.7, "highest_NQR_line_MHz": 8.91}, "Mg": {"Vzz_1e21_V_per_m2": -3.04, "asymmetry": 0.0, "isotope": "25Mg", "quadrupole_coupling_size_MHz": 14.6, "highest_NQR_line_MHz": 4.38}, "Ga": {"Vzz_1e21_V_per_m2": -0.7, "asymmetry": 0.0, "Vzz_axis": "along c", "isotope": "69Ga", "quadrupole_coupling_size_MHz": 2.9, "highest_NQR_line_MHz": 1.45}, "N": {"Vzz_1e21_V_per_m2": 1.76, "asymmetry": 0.0, "isotope": "14N", "quadrupole_coupling_size_MHz": 0.871, "highest_NQR_line_MHz": 0.654}}}, "ground_state": {"method": "r²SCAN", "program": "dft", "energy_above_hull_meV_per_atom": 78, "magnetic_order": "none"}, "notes_on_the_results": {"notes": ["By Löwdin's projections, Ga's p orbital along the axis of Vzz holds 1.01 electrons, and the two across it 1.11 each on average. These counts move charge from anions to cations, so they compare only between sites with like neighbours, and to about 0.03 electron. In our tests an imbalance of under 0.2 electron followed the gradient poorly.", "At Sc, Mg and N, a coarser mesh of k-points may change the gradient by up to a quarter, or by 0.04 × 10²¹ V/m² where it is small."]}, "run_times": {"this_property": ["r²SCAN single point with electric field gradients, 2 runs (5 atoms): 9 s (2,200 k-points) and 20 s (4,732 k-points) on 4 vCPUs (AMD EPYC).", "r²SCAN single point (5 atoms, 1,024 k-points): 10 s on 4 vCPUs (AMD EPYC).", "Together these used 2.6 vCPU-minutes."]}}